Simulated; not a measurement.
{"formula": "Ni2InSeS2", "space_group": "Cc", "property": "relaxed structure and formation energy", "method": {"name": "r²SCAN", "program": "dft", "known_error": "On compounds other than oxides and halides in our tests, it missed measured formation enthalpies by 0.06 eV per atom and volumes by 1.6% on average. Its competing phases and elements may have used any of our builds. Put on one zero, their energies agreed within 0.13 meV per atom in nine of ten, but about one magnetic run in fifty ended in another state."}, "notes": ["A learned potential took the relaxation's first steps, and DFT finished it. No distortion of lower symmetry was looked for, except any that an order of spins or orbitals brings, so the crystal may be unstable against one.", "The hull is built from a list of measured and predicted phases of these elements, in the same method. Most of those were relaxed by a learned potential and then loosely by DFT, which in a few left the potential's cell as it was.", "In our tests the cohesive energies of 22 transition metals missed by 0.4 eV per atom on average, and a compound carries its elements' errors in proportion.", "A label such as Ni1 counts that element's sites, in the structure's order.", "Our list of phases has no other structure of this formula, so none was compared.", "r²SCAN's large moments can open a gap in a chalcogenide or pnictide of Fe, Co or Ni that is really a metal, as FeSe is, though a real gap may also be over twice as wide.", "r²SCAN can choose the wrong magnetic order, or give one to a crystal that really has none."], "caution": "Some of these results are doubtful; see the notes after them.", "values": {"formation_energy_eV_per_atom": -0.472, "energy_above_hull_meV_per_atom": 88, "cohesive_energy_eV_per_atom": 3.83, "band_gap_eV": 0.09, "gap_is_direct": false, "least_direct_gap_eV": 0.22, "density_g_per_cm3": 5.13, "volume_Å3_per_atom": 20.24, "magnetic_order": "antiferromagnetic", "kind_of_order_is_decided_in_this_method": true, "net_moment_μB_per_formula_unit": 0.0, "dimensions_of_bonding": 3, "is_polar": true, "nearest_neighbours_Å": {"Ni–S": 2.21, "Ni–Se": 2.37, "In–S": 2.49}, "neighbours": {"Ni1": "2 S at 2.21 and 2.27 Å and 2 Se at 2.37 and 2.38 Å [NiS₂Se₂ tetrahedron, angles 101 to 118°]", "Ni2": "3 S (1 at 2.22, 1 at 2.23 and 1 at 2.26 Å) and 1 Se at 2.40 Å [NiS₃Se tetrahedron, angles 103 to 126°]", "In": "3 S (1 at 2.49, 1 at 2.52 and 1 at 2.54 Å) and 1 Se at 2.59 Å [InS₃Se tetrahedron, angles 103 to 115°]", "Se": "3 Ni (1 at 2.37, 1 at 2.38 and 1 at 2.40 Å) and 1 In at 2.59 Å", "S1": "2 Ni at 2.26 and 2.27 Å (119° apart) and 2 In at 2.52 and 2.54 Å", "S2": "3 Ni (1 at 2.21, 1 at 2.22 and 1 at 2.23 Å) and 1 In at 2.49 Å"}, "shortest_distances_of_other_pairs_Å": {"Ni–Ni": 3.51, "Ni–In": 3.59, "In–In": 3.9}, "lowest_mixture_of_other_formulas": [{"formula": "Ni3S2", "space_group": "R32", "share_of_atoms": 0.417, "formation_energy_eV_per_atom": -0.432, "structure_is_from": "the Materials Project"}, {"formula": "In2Se3", "space_group": "P6_1", "share_of_atoms": 0.278, "formation_energy_eV_per_atom": -0.692, "structure_is_from": "the Materials Project"}, {"formula": "NiIn2S4", "space_group": "Imma", "share_of_atoms": 0.194, "formation_energy_eV_per_atom": -0.688, "structure_is_from": "the Materials Project"}, {"formula": "NiS", "space_group": "P6_3/mmc", "share_of_atoms": 0.111, "formation_energy_eV_per_atom": -0.486}], "energy_above_that_mixture_meV_per_atom": 88}, "structure": {"cell": {"a": 6.683, "b": 11.584, "c": 6.551, "beta": 106.7}, "sites": [["Ni", "4a", 0, 0.0901, 0], ["Ni", "4a", 0.0003, 0.2535, 0.4513], ["In", "4a", 0.497, 0.0911, 0.4771], ["Se", "4a", 0.4012, 0.4114, 0.1204], ["S", "4a", 0.3527, 0.0966, 0.0764], ["S", "4a", 0.3421, 0.2629, 0.6039]], "relaxed_in": "r²SCAN", "before_relaxation": {"source": "a calculated one from the Open Quantum Materials Database", "space_group": "Cc", "cell": {"a": 6.649, "b": 11.555, "c": 6.558, "beta": 108.34}, "sites": [["Ni", "4a", 0, 0.093, 0], ["Ni", "4a", 0.0109, 0.2546, 0.4774], ["In", "4a", 0.4982, 0.0922, 0.4967], ["Se", "4a", 0.4186, 0.4159, 0.127], ["S", "4a", 0.35, 0.1004, 0.0852], ["S", "4a", 0.3536, 0.2704, 0.631]]}}, "notes_on_the_results": {"notes": ["Through its 2 Se and 2 S, Ni1 shares corners with 7 Ni (Ni–S/Se–Ni 105 to 119°) and 5 In. Through its 1 Se and 3 S, Ni2 shares corners with 7 Ni (Ni–S/Se–Ni 105 to 126°) and 5 In. Through its 1 Se and 3 S, In shares corners with 10 Ni and 2 In (In–S–In 101°).", "The formation energy is relative to ferromagnetic fcc Ni, tetragonal In, trigonal Se and orthorhombic S₈.", "Against the structure on which the magnetic orders were first compared, the lowest one's relaxation strains the crystal by up to 1.5% and shifts atoms by up to 0.15 Å.", "The band gap is indirect, from the zone-boundary point k = (0, 1, 0) to a point near k = (0.32, 0.49, −0.15). The least direct gap lies at a point near k = (0.04, 0.87, −0.06). Here k is in the reciprocal axes of the conventional cell."]}, "run_times": {"relaxation_and_ground_state": ["The learned potential PET-OMat, first guess at the structure, which DFT may not use (12 atoms): 10 s on 4 vCPUs (AMD EPYC).", "r²SCAN single point, 2 runs (12 atoms): 24 s (135 k-points, light settings) and 25 s (36 k-points, spin-polarised) on 4 vCPUs (AMD EPYC).", "r²SCAN single point, 19 runs (spin-polarised): from 16 s (12 atoms, 135 k-points, light settings) to 1.7 min (12 atoms, 420 k-points) on 16 vCPUs (AMD EPYC), summing to 13 min.", "r²SCAN relaxation, 3 runs (spin-polarised): from 43 s (12 atoms, 84 k-points, 6 steps) to 2.0 min (24 atoms, 90 k-points, 6 steps) on 16 vCPUs (AMD EPYC), summing to 4.0 min.", "r²SCAN single point with band energies, 4 runs (12 atoms, 420 k-points, spin-polarised): from 91 s (bands at 51 k-points) to 2.2 min (bands at 261 k-points) on 16 vCPUs (AMD EPYC), summing to 7.4 min.", "Together these used 6.5 vCPU-hours."]}}